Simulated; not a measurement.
{"formula": "ZnVO(AsO4)", "space_group": "Pnma", "property": "refractive index and optical absorption", "method": {"name": "r²SCAN by independent particles, moved to HSE06's gap, without excitons, local fields, phonons or spin–orbit coupling", "program": "dft", "known_error": "We have no test on magnets, and in our tests on 54 other crystals with direct gaps over 1.2 eV, it missed the refractive index measured below the gap by 3% on average."}, "notes": ["The onsets share the error of HSE06's gap. In our tests on seven magnetic oxides of Ti or V, HSE06's gap was 0.9 to 2.2 eV wider than the measured one.", "Coordinates of k are in the reciprocal axes of the conventional cell.", "The remaining notes are on the crystal's structure and ground state.", "r²SCAN can choose the wrong magnetic order, or give one to a crystal that really has none."], "caution": "Some of these results are doubtful; see the notes after them.", "values": {"refractive_index_at_long_wavelengths": 1.82, "electronic_permittivity": 3.31, "refractive_index_at_589_nm": 1.85, "refractive_index_at_589_nm_by_polarisation": {"along a": 1.8, "along b": 1.89, "along c": 1.86}, "birefringence_at_long_wavelengths": 0.078, "birefringence_at_589_nm": 0.086, "abbe_number": 34, "onset_of_direct_absorption_at_1_per_μm_eV": 3.88, "onset_above_band_gap_eV": 0.77, "onset_of_direct_absorption_at_10_per_μm_eV": 4.7, "direct_absorption_at_589_nm_per_μm": 0, "efficiency_of_an_ideal_solar_cell_0.5_μm_thick_by_direct_absorption_percent": 0.5}, "structure": {"cell": {"a": 8.63, "b": 5.935, "c": 8.049}, "sites": [["Zn", "4c", 0.1714, 0.25, 0.3331], ["V", "4a", 0, 0, 0], ["As", "4c", 0.2028, 0.25, 0.711], ["O", "4c", 0.0815, 0.25, 0.1229], ["O", "4c", 0.0815, 0.25, 0.5502], ["O", "4c", 0.3887, 0.25, 0.6369], ["O", "8d", 0.1808, 0.0193, 0.8355]], "relaxed_in": "r²SCAN", "starting_structure": "a calculated one from the Materials Project"}, "ground_state": {"method": "r²SCAN", "program": "dft", "energy_above_hull_meV_per_atom": 79, "magnetic_order": "antiferromagnetic"}, "notes_on_the_results": {"notes": ["Every transition is moved up by 2.22 eV, which makes the least direct gap 3.36 eV, as in HSE06. The band gap in HSE06 is 3.11 eV, and without phonons nothing is absorbed between the two.", "The transition across r²SCAN's least direct gap, at the zone-boundary point k = (0, 0.5, 0), is forbidden or nearly so: its Kane energy 2|p|²/m is under 0.01 eV. No transition at that point up to 3.0 eV higher has a mean Kane energy of 1 eV.", "Direct absorption that is under 1 per μm, but can still matter in a thick piece, begins at the least direct gap of 3.36 eV.", "Some polarisation reaches 1 per μm at 3.39 eV, and each has done so by 4.22 eV. But they don't all reach it at once until 4.40 eV. By axis, it is first reached at 4.22 eV along a, 3.39 eV along b and 3.88 eV along c.", "Up to 10 eV, the mean ε₂, smoothed by 0.1 eV, has peaks of 0.84 at 4.8 eV, 0.76 at 5.2 eV, 2.7 at 6.0 eV and 2.5 at 7.3 eV.", "Sunlight (AM1.5G) offers 1.3 mA/cm² above the band gap of 3.11 eV, of which a film 500 nm thick on a mirror, with no reflection at its front, absorbs 0.2 by direct transitions. With only the radiative loss of a perfect absorber with that gap, a film's efficiency would be 0.5%. That is as uncertain as the absorption near the edge.", "The shift exceeds the gap that it corrects, so the strength of the absorption near the edge is uncertain. Where that absorption is strong, the index is uncertain too, even at long wavelengths. In a magnet one shift for all transitions is crude, and those within an ion's own shell, which colour many such crystals, are missing.", "The remaining notes are on the crystal's structure and ground state.", "The crystal's relaxation began in space group P2_12_12_1 with 32 atoms in the primitive cell, and ended within 0.03 Å of the higher symmetry of space group Pnma.", "Without a U, the gap in r²SCAN of a compound with moments on an open d shell can be several times too narrow."]}, "run_times": {"this_property": ["HSE06 single point with band energies (32 atoms, 16 k-points, bands at 1 k-point, spin-polarised): 90 s on 16 vCPUs (AMD EPYC).", "r²SCAN single point with independent-particle optics (32 atoms, 128 k-points, 251 bands, k·p interpolation between the k-points, spin-polarised): 3.0 min on 16 vCPUs (AMD EPYC).", "r²SCAN single point with independent-particle optics (32 atoms, 128 k-points, 1 k-point for the optics, 61 empty bands, spin-polarised): 2.1 min on 16 vCPUs (AMD EPYC).", "Together these used 1.8 vCPU-hours."]}}